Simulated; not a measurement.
{"formula": "Cs3SrCu2(SCN)7", "space_group": "I-42m", "property": "relaxed structure and formation energy", "method": {"name": "r²SCAN", "program": "dft", "known_error": "On compounds other than oxides and halides in our tests, it missed measured formation enthalpies by 0.06 eV per atom and volumes by 1.6% on average. Its competing phases and elements may have used any of our builds. Put on one zero, their energies agreed within 0.13 meV per atom in nine of ten, but about one magnetic run in fifty ended in another state."}, "notes": ["A learned potential took the relaxation's first steps, and DFT finished it. No distortion of lower symmetry was looked for, except any that an order of spins or orbitals brings, so the crystal may be unstable against one.", "The hull is built from a list of measured and predicted phases of these elements, in the same method. Most of those were relaxed by a learned potential and then loosely by DFT, which in a few left the potential's cell as it was.", "In our tests the cohesive energies of 22 transition metals missed by 0.4 eV per atom on average, and a compound carries its elements' errors in proportion.", "A label such as Cs1 counts that element's sites, in the structure's order.", "Our list of phases has no other structure of this formula, so none was compared.", "r²SCAN puts Cu's and Ag's filled d levels too high, so such a compound's gap is typically 0.6 to 1.1 eV too narrow, and can close."], "structure": {"cell": {"a": 10.842, "c": 19.944}, "sites": [["Cs", "4c", 0, 0.5, 0], ["Cs", "8i", 0.2356, 0.2356, 0.2014], ["Sr", "4e", 0, 0, 0.4046], ["Cu", "8i", 0.1465, 0.1465, 0.9026], ["C", "4e", 0, 0, 0.2069], ["C", "8i", 0.2107, 0.2107, 0.5041], ["C", "16j", 0.0748, 0.316, 0.355], ["N", "4e", 0, 0, 0.2656], ["N", "8i", 0.1346, 0.1346, 0.4988], ["N", "16j", 0.0021, 0.2365, 0.3605], ["S", "4e", 0, 0, 0.1238], ["S", "8i", 0.1828, 0.1828, 0.0145], ["S", "16j", 0.0726, 0.3235, 0.848]], "relaxed_in": "r²SCAN", "before_relaxation": {"source": "a calculated one from the Materials Project", "space_group": "I-42m", "cell": {"a": 10.993, "c": 20.253}, "sites": [["Cs", "4c", 0, 0.5, 0], ["Cs", "8i", 0.2377, 0.2377, 0.1994], ["Sr", "4e", 0, 0, 0.404], ["Cu", "8i", 0.1476, 0.1476, 0.9009], ["C", "4e", 0, 0, 0.2066], ["C", "8i", 0.21, 0.21, 0.5041], ["C", "16j", 0.0757, 0.3151, 0.3542], ["N", "4e", 0, 0, 0.265], ["N", "8i", 0.134, 0.134, 0.5007], ["N", "16j", 0.0032, 0.2358, 0.3598], ["S", "4e", 0, 0, 0.1246], ["S", "8i", 0.1845, 0.1845, 0.012], ["S", "16j", 0.0752, 0.3241, 0.8468]]}}, "values": {"formation_energy_eV_per_atom": -0.361, "energy_above_hull_meV_per_atom": 147, "cohesive_energy_eV_per_atom": 4.77, "band_gap_eV": 3.29, "gap_is_direct": true, "least_direct_gap_eV": 3.29, "density_g_per_cm3": 2.89, "volume_Å3_per_atom": 21.71, "magnetic_order": "none", "dimensions_of_bonding": 3, "is_polar": false, "nearest_neighbours_Å": {"C–N": 1.17, "C–S": 1.64, "Cu–S": 2.3, "Sr–N": 2.71, "Cs–N": 3.16, "Cs–C": 3.61}, "neighbours": {"Cs1": "8 C (4 at 3.61 and 4 at 3.88 Å) and 8 S (4 at 3.67 and 4 at 3.98 Å)", "Cs2": "2 N at 3.16 Å (71° apart), 5 S (2 at 3.61, 2 at 3.64 and 1 at 3.81 Å) and 3 C (1 at 3.61 and 2 at 3.63 Å) [1 more N at 3.83 Å]", "Sr": "9 N at 2.71 to 2.82 Å", "Cu": "4 S (1 at 2.30, 1 at 2.31 and 2 at 2.35 Å) [CuS₄ tetrahedron, angles 103 to 117°]", "C1, C2 and C3": "1 N at 1.17 Å, 1 S at 1.64 to 1.66 Å (N–C–S 178 to 180°) and 2 Cs at 3.61 to 3.88 Å", "N1": "1 C at 1.17 Å and 1 Sr at 2.77 Å", "N2": "1 C at 1.17 Å and 2 Sr at 2.79 and 2.82 Å", "N3": "1 C at 1.17 Å, 1 Sr at 2.71 Å and 1 Cs at 3.16 Å", "S1": "1 C at 1.66 Å and 2 Cu at 2.31 Å", "S2 and S3": "1 C at 1.64 to 1.65 Å, 1 Cu at 2.30 to 2.35 Å (C–S–Cu 97 to 105°) and 3 Cs at 3.61 to 3.98 Å"}, "shortest_distances_of_other_pairs_Å": {"Sr–Sr": 3.81}, "lowest_mixture_of_other_formulas": [{"formula": "N2", "space_group": "Pa-3", "share_of_atoms": 0.259, "formation_energy_eV_per_atom": -0.016, "structure_is_from": "the Materials Project"}, {"formula": "C", "share_of_atoms": 0.259}, {"formula": "CsCu3S3", "space_group": "Pm-3n", "share_of_atoms": 0.173, "formation_energy_eV_per_atom": -0.606, "structure_is_from": "Alexandria"}, {"formula": "Cs2S3", "space_group": "Cmc2_1", "share_of_atoms": 0.17, "formation_energy_eV_per_atom": -0.989, "structure_is_from": "the Materials Project"}, {"formula": "SrS", "space_group": "Fm-3m", "share_of_atoms": 0.074, "formation_energy_eV_per_atom": -2.464, "structure_is_from": "the Materials Project"}, {"formula": "Cs2S5", "space_group": "P2_12_12_1", "share_of_atoms": 0.065, "formation_energy_eV_per_atom": -0.757, "structure_is_from": "the Materials Project"}], "energy_above_that_mixture_meV_per_atom": 147}, "measured": ["Measured on Cs3Cu2Sr(CNS)7 (tetragonal): density 2.882 g/cm³ (single crystal)."], "notes_on_the_results": {"notes": ["Through its 9 N, Sr shares a face with 1 Sr. Through its 4 S, Cu shares a corner with 1 Cu (Cu–S–Cu 154°). That count leaves out Cs and C.", "The formation energy is relative to bcc Cs, fcc Sr (ferromagnetic in r²SCAN, unlike the real metal; the moments lower that metal by about 8 meV per Sr atom), fcc Cu, graphite, N₂ molecules and orthorhombic S₈.", "The relaxed crystal is itself among the listed phases, one from the Materials Project, and the Materials Project or the COD lists a sample in its space group.", "No moments survive from a start with parallel spins.", "The band gap is direct, at Γ. The valence bands are as high at the zone-boundary point k = (0, 0, 1), to within 0.01 eV. Here k is in the reciprocal axes of the conventional cell."]}, "run_times": {"relaxation_and_ground_state": ["The learned potential PET-MAD, first guess at the structure, which DFT may not use (54 atoms): 14 s on 4 vCPUs (Intel Xeon).", "r²SCAN single point, 2 runs (54 atoms): 22 s (32 k-points) and 23 s (16 k-points, spin-polarised) on 16 vCPUs.", "r²SCAN relaxation (54 atoms, 16 k-points, 5 steps): 30 s on 16 vCPUs (Intel Xeon).", "r²SCAN single point with band energies, 2 runs (54 atoms, 16 k-points): 22 s (bands at 12 k-points) and 41 s (bands at 31 k-points) on 16 vCPUs (AMD EPYC).", "Together these used 38 vCPU-minutes."]}}